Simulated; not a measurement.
{"formula": "CaBeSiO4", "space_group": "Cm", "property": "refractive index and optical absorption", "method": {"name": "r²SCAN by independent particles, moved to HSE06's gap, without excitons, local fields, phonons or spin–orbit coupling", "program": "dft", "known_error": "In our tests on 54 crystals with direct gaps over 1.2 eV, it missed the refractive index measured below the gap by 3% on average, while Abbe numbers were about a quarter too high, and absorption near the edge was often only half the measured."}, "notes": ["The onsets share the error of HSE06's gap. In our tests on 19 crystals other than halides to which it gave over 6 eV, HSE06 missed the measured gap, mostly an edge of absorption, by 0.65 eV on average, and was usually too narrow.", "The remaining notes are on the crystal's structure and ground state.", "The gap in r²SCAN is typically 20 to 30% too narrow, by our tests."], "values": {"refractive_index_at_long_wavelengths": 1.63, "electronic_permittivity": 2.66, "refractive_index_at_589_nm": 1.64, "refractive_index_at_589_nm_by_polarisation": {"at 3° from c": 1.63, "along b": 1.64, "nearly perpendicular to the bc plane": 1.66}, "birefringence_at_long_wavelengths": 0.022, "birefringence_at_589_nm": 0.023, "abbe_number": 67, "onset_of_direct_absorption_at_1_per_μm_eV": 7.21, "onset_above_band_gap_eV": 1.14, "onset_of_direct_absorption_at_10_per_μm_eV": 7.78, "direct_absorption_at_589_nm_per_μm": 0, "efficiency_of_an_ideal_solar_cell_0.5_μm_thick_by_direct_absorption_percent": 0.0}, "structure": {"cell": {"a": 8.217, "b": 5.118, "c": 4.749, "beta": 125.01}, "sites": [["Ca", "2a", 0, 0, 0], ["Be", "2a", 0.2724, 0, 0.794], ["Si", "2a", 0.5177, 0, 0.5377], ["O", "2a", 0.3065, 0, 0.4931], ["O", "2a", 0.4848, 0, 0.1657], ["O", "4b", 0.1466, 0.2487, 0.7642]], "relaxed_in": "r²SCAN", "starting_structure": "a calculated one from the Alexandria database"}, "ground_state": {"method": "r²SCAN", "program": "dft", "energy_above_hull_meV_per_atom": 69, "magnetic_order": "none"}, "notes_on_the_results": {"notes": ["Every transition is moved up by 1.09 eV, which makes the least direct gap 6.22 eV, as in HSE06. The band gap in HSE06 is 6.08 eV, and without phonons nothing is absorbed between the two.", "The transition across r²SCAN's least direct gap, at Γ, is forbidden or nearly so: its Kane energy 2|p|²/m is under 0.01 eV. The first transition at that point whose mean Kane energy is 1 eV or more lies 0.99 eV higher.", "Direct absorption that is under 1 per μm, but can still matter in a thick piece, begins at the least direct gap of 6.22 eV.", "Some polarisation reaches 1 per μm at 7.13 eV, and at 7.37 eV all of them do, a spread of 0.24 eV. The first polarisation lies along b and the last at 51° from a, 90° apart.", "Up to 13 eV, the mean ε₂, smoothed by 0.1 eV, has peaks of 3.0 at 9.4 eV and 3.0 at 10.0 eV."]}, "run_times": {"this_property": ["HSE06 single point (7 atoms, 4×4×4 k-mesh): 8 s on 16 vCPUs (Intel Xeon).", "r²SCAN single point with independent-particle optics (7 atoms, 192 k-points, 45 bands, k·p interpolation between the k-points): 31 s on 4 vCPUs (Intel Xeon).", "r²SCAN single point with independent-particle optics (7 atoms, 192 k-points, 1 k-point for the optics, 18 empty bands): 28 s on 4 vCPUs (Intel Xeon).", "Together these used 6.1 vCPU-minutes."]}}